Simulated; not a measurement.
{"material": "amorphous SiO₂/largely crystalline HfO₂ with an oxide layer of 75% Sm and 25% Ti", "family": "dipole layers between amorphous silica and largely crystalline hafnia", "design": {"dopant": "Ti", "codopant": "Sm", "share": 75}, "added_cations_1e14_per_cm2": {"Sm": 5.44, "Ti": 1.81}, "method": "Learned potentials made this structure. NEP89 quenched the two films, and PET-MAD relaxed them, and then, with every mass set to 25 u, melted the middle of the stack at 5000 K, held it at 3200 K for 4.5 ps, cooled it to 1400 K in 9 ps and then to 100 K, and relaxed it. r²SCAN in our DFT code at 500 eV (PAW, Γ point, dipole correction) then relaxed it for up to 12 steps, towards 0.12 eV/Å. Atoms tagged 0 stayed where the potentials put them, and those tagged 2 moved as one body. The undoped stacks' and crystalline oxides' values were calculated beforehand in our DFT code, with the same PAW files. A threshold shift is the vacuum step of a blank, which is the same stack with a layer of HfO₂, less this stack's. The learned potential is poor for open 4f shells, so it melted Y in place of Sm, and only the DFT relaxation tells the two apart. There Sm is trivalent, with its 4f electrons held in the core, so their levels are left out of the gap.", "check_against_measurements": "This method missed its check: for six elements, differences between mean shifts were 0.32 V off, where 0.25 was allowed and predicting no change gives 0.44. That supports a large change's direction, and not its size. The other quantities are unchecked. No measured shift was compared for Sm. Measured with Ti alone, in other stacks: about +0.25 V for 1 nm of its oxide (Maeng et al., Applied Physics Letters 96, 082905, 2010).", "limits": "There is no silicon channel, gate metal or fixed charge, and the layer was put at the interface by hand. The potentials have no explicit long-range electrostatics. PET-MAD's energies favour large dipoles more than r²SCAN's do, so it probably exaggerates differences between layers. The slab's free faces can set its gap. The melt's height is fixed by an assumed volume for each oxide, which the added thickness mostly repeats.", "note": "This is one small glass. Its step scatters from glass to glass by 0.6 to 1.2 V, depending on the layer, so only the mean of many is a prediction. A state's shares are as our DFT code divides it among the atoms, and another division would give other shares.", "caution": "Some of these results are doubtful; see the notes after them.", "zero_of_the_shifts": "The blank only adds HfO₂ to HfO₂, which should shift nothing, yet its vacuum step lies 0.26 ± 0.05 V from that of the stack with no layer, for an unknown cause. So the zero of these shifts is unsure by about that much, and those from the blank were mostly more negative than the measured ones.", "threshold_shift_of_all_cells_V": {"mean": -0.375, "standard_error": 0.073, "cells": 128, "mean_from_the_stack_with_no_layer": -0.11}, "r2SCAN": {"vacuum_step_hafnia_less_silica_eV": -0.391, "slab_gap_eV": 3.351, "highest_filled_state_shares": {"O": 0.95, "Si": 0.0, "Hf": 0.03, "Sm": 0.01, "Ti": 0.0}, "lowest_empty_state_shares": {"O": 0.22, "Si": 0.02, "Hf": 0.0, "Sm": 0.02, "Ti": 0.75}, "threshold_shift_V": -0.376, "largest_force_left_eV_per_angstrom": 0.094, "dopants": {"Sm": {"effective_coordination_number": 4.28, "oxygen_bond_angstrom": 2.25, "share_of_its_oxygens_on_Si": 0.57, "share_of_its_oxygens_on_Hf": 0.29}, "Ti": {"effective_coordination_number": 4.28, "oxygen_bond_angstrom": 1.858, "share_of_its_oxygens_on_Si": 0.44, "share_of_its_oxygens_on_Hf": 0.44}}, "Si_O_Si_bridges": 42, "oxygens_on_one_Si": 12, "O_O_bonds": 0}, "structure_from_the_learned_potentials": {"cell_angstrom": [10.5, 10.5, 29.0], "elements": "O Si Si O O Si Si O O Si O O O O O O Si Si O O O O O Si O O O O O Si O O Si Si Si O O O O O Si O Si O O Si O Si O O O O O O Si Si Si O Si O Si O O O O O Si Si Si O O O O O Hf O O O O O Hf O Hf O Hf O O O O Hf O O O O O Hf O Hf Hf O Hf O O Hf Hf O O O O Hf O O Hf O O Hf Hf O Hf Hf O Hf Hf O O O Hf O O O O Hf O Hf O O Hf Hf O O O O O O O Sm Sm Sm O Sm O O O O Ti O O O Sm O Sm O Ti O O", "tags": "100010010110110111110011000011111010011100101100100110011100101100100111222212212121221211222221122221211212112212211212111111212112211222111111111111111111111111111", "positions_angstrom": [[1.135, 2.839, 10.725], [0.858, 0.258, 6.419], [0.683, 7.931, 6.071], [0.767, 7.976, 7.702], [7.413, 3.73, 13.23], [5.648, 7.048, 6.326], [1.409, 3.101, 6.484], [3.433, 5.964, 12.677], [6.904, 7.275, 5.274], [9.667, 1.072, 14.034], [0.953, 8.74, 12.049], [8.52, 2.298, 7.947], [10.165, 10.214, 14.687], [6.602, 9.325, 9.385], [2.857, 6.079, 7.791], [2.438, 0.398, 11.315], [2.864, 5.015, 13.871], [5.92, 0.116, 10.093], [10.283, 6.87, 10.54], [2.141, 8.783, 9.733], [10.346, 3.455, 6.226], [1.143, 9.414, 5.537], [0.368, 1.616, 13.004], [10.108, 8.38, 11.128], [4.306, 6.373, 5.67], [8.108, 4.556, 6.725], [7.948, 8.412, 7.358], [8.141, 2.042, 5.474], [8.755, 8.4, 11.982], [7.651, 2.604, 9.306], [9.998, 4.433, 9.339], [1.828, 5.185, 9.855], [4.279, 6.937, 11.699], [8.178, 8.204, 5.738], [6.847, 0.247, 13.115], [1.36, 10.481, 7.942], [1.685, 6.778, 5.543], [4.44, 0.21, 9.536], [6.724, 9.253, 13.86], [3.613, 8.429, 11.825], [8.206, 0.493, 6.027], [6.148, 6.028, 7.474], [8.349, 3.861, 11.957], [6.993, 0.261, 7.122], [4.032, 4.301, 14.685], [2.388, 9.32, 11.257], [1.627, 2.932, 8.071], [8.802, 3.104, 6.55], [10.132, 9.359, 9.803], [5.395, 8.51, 7.055], [6.852, 3.969, 8.976], [8.389, 2.766, 10.754], [4.175, 6.364, 10.17], [9.749, 0.4, 6.541], [2.838, 5.842, 6.197], [1.004, 3.887, 9.452], [9.26, 5.757, 10.021], [6.188, 10.498, 11.662], [6.639, 9.308, 7.791], [1.596, 1.596, 5.851], [0.762, 3.031, 12.384], [2.412, 4.269, 5.911], [5.826, 7.062, 12.191], [6.604, 1.46, 9.548], [9.667, 7.594, 5.548], [8.064, 9.692, 5.032], [3.342, 5.333, 9.224], [0.899, 9.18, 8.792], [7.376, 5.182, 8.042], [8.324, 6.23, 8.817], [9.911, 3.963, 12.566], [3.852, 3.802, 9.252], [4.615, 6.525, 22.156], [4.285, 8.275, 23.967], [3.137, 10.025, 23.541], [7.094, 4.775, 23.921], [0.715, 4.646, 20.267], [9.538, 8.278, 23.964], [7.137, 10.029, 21.961], [1.926, 3.862, 13.117], [0.473, 1.276, 22.435], [8.767, 10.063, 18.259], [5.73, 4.775, 22.442], [6.05, 10.125, 18.377], [3.14, 3.025, 23.539], [1.842, 4.781, 23.917], [0.651, 7.845, 16.499], [7.143, 6.519, 21.959], [4.928, 1.497, 16.469], [7.413, 10.056, 19.856], [4.613, 3.025, 22.148], [4.611, 10.028, 22.157], [9.864, 6.529, 22.151], [1.84, 1.276, 23.907], [9.537, 4.781, 23.968], [2.172, 9.971, 19.747], [3.242, 8.105, 19.726], [8.393, 6.526, 23.544], [5.728, 1.278, 22.446], [9.535, 1.271, 23.963], [8.391, 3.026, 23.549], [5.287, 8.231, 16.476], [1.887, 3.029, 21.955], [2.132, 2.949, 19.859], [4.602, 4.722, 18.756], [7.143, 3.026, 21.963], [6.004, 1.344, 20.257], [9.863, 3.03, 22.159], [0.751, 2.866, 18.361], [9.949, 1.219, 18.723], [9.857, 10.026, 22.146], [7.096, 8.275, 23.913], [10.018, 4.487, 18.531], [1.887, 10.023, 21.954], [1.892, 6.525, 21.954], [7.342, 3.043, 19.819], [7.324, 6.612, 19.784], [4.282, 1.28, 23.967], [4.837, 8.494, 18.438], [3.139, 6.524, 23.542], [3.253, 4.821, 20.208], [4.724, 1.364, 18.482], [2.004, 6.467, 19.834], [7.059, 4.589, 15.965], [3.47, 3.082, 18.317], [5.947, 3.174, 18.384], [0.478, 4.78, 22.44], [8.364, 0.766, 13.05], [1.844, 8.278, 23.911], [5.978, 4.804, 20.334], [0.75, 8.28, 20.248], [8.391, 10.025, 23.543], [7.094, 1.28, 23.922], [9.945, 8.36, 18.537], [5.998, 8.299, 20.225], [4.284, 4.771, 23.962], [0.477, 8.279, 22.436], [5.726, 8.277, 22.443], [8.562, 8.273, 20.097], [3.251, 1.216, 20.014], [5.741, 6.445, 18.346], [8.537, 1.279, 20.171], [3.552, 10.066, 18.12], [0.741, 10.06, 18.351], [0.425, 6.428, 18.534], [3.064, 1.716, 9.686], [5.712, 3.066, 15.096], [4.787, 10.106, 15.379], [9.276, 2.254, 15.057], [6.896, 6.728, 16.343], [2.932, 9.679, 14.652], [8.461, 4.896, 19.796], [10.42, 4.967, 16.535], [8.344, 7.04, 17.917], [7.347, 7.715, 12.985], [1.939, 6.006, 14.843], [8.739, 2.882, 18.252], [5.86, 1.147, 13.993], [8.923, 4.33, 14.915], [0.736, 1.244, 20.323], [1.161, 8.765, 14.497], [7.959, 6.718, 14.311], [1.352, 6.205, 16.657], [2.866, 5.989, 17.861], [8.268, 5.334, 11.238]]}, "structure_after_r2SCAN": {"cell_angstrom": [10.5, 10.5, 29.0], "elements": "O Si Si O O Si Si O O Si O O O O O O Si Si O O O O O Si O O O O O Si O O Si Si Si O O O O O Si O Si O O Si O Si O O O O O O Si Si Si O Si O Si O O O O O Si Si Si O O O O O Hf O O O O O Hf O Hf O Hf O O O O Hf O O O O O Hf O Hf Hf O Hf O O Hf Hf O O O O Hf O O Hf O O Hf Hf O Hf Hf O Hf Hf O O O Hf O O O O Hf O Hf O O Hf Hf O O O O O O O Sm Sm Sm O Sm O O O O Ti O O O Sm O Sm O Ti O O", "tags": "100010010110110111110011000011111010011100101100100110011100101100100111222212212121221211222221122221211212112212211212111111212112211222111111111111111111111111111", "positions_angstrom": [[1.166, 2.748, 10.695], [0.858, 0.258, 6.419], [0.683, 7.931, 6.071], [0.767, 7.976, 7.702], [7.462, 3.638, 13.156], [5.648, 7.048, 6.326], [1.409, 3.101, 6.484], [3.44, 5.842, 12.588], [6.904, 7.275, 5.274], [9.699, 0.912, 13.975], [0.976, 8.721, 11.967], [8.52, 2.298, 7.947], [10.126, 10.043, 14.653], [6.763, 9.311, 9.38], [2.857, 6.079, 7.791], [2.555, 0.352, 11.315], [2.909, 4.902, 13.806], [5.985, 0.032, 10.099], [10.352, 6.865, 10.452], [2.158, 8.792, 9.706], [10.346, 3.455, 6.226], [1.143, 9.414, 5.537], [0.42, 1.474, 12.97], [10.139, 8.362, 11.058], [4.306, 6.373, 5.67], [8.108, 4.556, 6.725], [7.948, 8.412, 7.358], [8.141, 2.042, 5.474], [8.786, 8.349, 11.893], [7.626, 2.584, 9.294], [10.064, 4.422, 9.306], [1.91, 5.103, 9.887], [4.302, 6.842, 11.655], [8.178, 8.204, 5.738], [6.932, 0.056, 13.098], [1.36, 10.481, 7.942], [1.685, 6.778, 5.543], [4.527, -0.011, 9.475], [6.843, 9.045, 13.815], [3.628, 8.325, 11.793], [8.206, 0.493, 6.027], [6.148, 6.028, 7.474], [8.417, 3.801, 11.913], [6.993, 0.261, 7.122], [4.096, 4.231, 14.62], [2.442, 9.276, 11.243], [1.627, 2.932, 8.071], [8.802, 3.104, 6.55], [10.127, 9.383, 9.772], [5.395, 8.51, 7.055], [6.852, 3.969, 8.976], [8.44, 2.734, 10.69], [4.234, 6.325, 10.111], [9.749, 0.4, 6.541], [2.838, 5.842, 6.197], [1.05, 3.836, 9.462], [9.322, 5.734, 9.983], [6.224, 10.362, 11.658], [6.639, 9.308, 7.791], [1.596, 1.596, 5.851], [0.82, 2.888, 12.352], [2.412, 4.269, 5.911], [5.847, 6.933, 12.149], [6.541, 1.47, 9.594], [9.667, 7.594, 5.548], [8.064, 9.692, 5.032], [3.387, 5.294, 9.186], [0.899, 9.18, 8.792], [7.376, 5.182, 8.042], [8.34, 6.21, 8.817], [9.984, 3.841, 12.509], [3.933, 3.784, 9.132], [4.762, 6.334, 22.08], [4.431, 8.084, 23.891], [3.283, 9.834, 23.465], [7.24, 4.584, 23.845], [0.868, 4.454, 20.205], [9.684, 8.087, 23.888], [7.283, 9.838, 21.886], [1.984, 3.714, 13.09], [0.619, 1.084, 22.359], [8.904, 9.867, 18.194], [5.876, 4.584, 22.367], [6.186, 9.918, 18.269], [3.286, 2.834, 23.463], [1.988, 4.59, 23.841], [0.729, 7.659, 16.512], [7.289, 6.328, 21.884], [4.958, 1.368, 16.443], [7.544, 9.866, 19.775], [4.759, 2.834, 22.072], [4.757, 9.837, 22.081], [10.01, 6.338, 22.076], [1.987, 1.084, 23.831], [9.684, 4.59, 23.892], [2.295, 9.8, 19.684], [3.369, 7.925, 19.663], [8.539, 6.335, 23.468], [5.874, 1.086, 22.37], [9.682, 1.08, 23.887], [8.537, 2.835, 23.474], [5.228, 8.005, 16.417], [2.034, 2.838, 21.879], [2.278, 2.772, 19.793], [4.77, 4.547, 18.692], [7.289, 2.835, 21.887], [6.15, 1.154, 20.167], [10.01, 2.838, 22.083], [0.9, 2.678, 18.3], [10.085, 1.032, 18.649], [10.003, 9.834, 22.07], [7.242, 8.084, 23.837], [10.169, 4.298, 18.503], [2.034, 9.832, 21.878], [2.038, 6.334, 21.879], [7.486, 2.858, 19.736], [7.474, 6.433, 19.717], [4.428, 1.089, 23.891], [4.945, 8.303, 18.396], [3.286, 6.333, 23.466], [3.409, 4.655, 20.136], [4.848, 1.181, 18.435], [2.158, 6.284, 19.788], [7.191, 4.532, 15.925], [3.622, 2.914, 18.279], [6.108, 2.994, 18.277], [0.624, 4.588, 22.364], [8.432, 0.606, 12.951], [1.99, 8.086, 23.836], [6.124, 4.601, 20.252], [0.894, 8.107, 20.181], [8.537, 9.834, 23.467], [7.24, 1.089, 23.846], [10.096, 8.179, 18.492], [6.138, 8.12, 20.155], [4.43, 4.58, 23.886], [0.623, 8.088, 22.36], [5.872, 8.086, 22.367], [8.7, 8.088, 20.043], [3.39, 1.033, 19.95], [5.887, 6.285, 18.288], [8.675, 1.089, 20.09], [3.676, 9.889, 18.049], [0.887, 9.88, 18.271], [0.576, 6.238, 18.503], [3.175, 1.62, 9.58], [5.822, 2.95, 15.077], [4.744, 9.946, 15.361], [9.292, 2.085, 14.99], [7.044, 6.709, 16.213], [2.881, 9.557, 14.482], [8.6, 4.715, 19.733], [10.616, 4.769, 16.525], [8.508, 6.866, 17.864], [7.43, 7.549, 12.863], [1.965, 5.875, 14.765], [8.887, 2.707, 18.186], [5.972, 0.955, 13.992], [9.099, 4.231, 14.88], [0.881, 1.047, 20.245], [1.128, 8.517, 14.413], [8.153, 6.56, 14.122], [1.489, 6.036, 16.648], [3.007, 5.819, 17.788], [8.38, 5.303, 11.237]]}, "notes_on_the_results": {"known_limit": "Where our DFT code holds a lanthanide's 4f shell in the core, it uses pslibrary's PAW files with an added f projector. That projector was set by agreement with VASP, so a repeat in VASP isn't wholly independent. "}, "run_times": ["melt and quench of 2 cells with the learned potential PET-MAD, 64 runs (165 atoms): 2,816 to 5,030 s each on 4 vCPUs (AMD EPYC, Intel Xeon).", "r²SCAN relaxation in our DFT code, 128 runs (165 atoms): 167 to 1,316 s each on 16 vCPUs (AMD EPYC, Intel Xeon).", "HSE06 single point in our DFT code, 4 runs (165 atoms): 504 to 948 s each on 16 vCPUs (AMD EPYC, Intel Xeon)."]}